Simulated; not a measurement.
{"formula": "NbPd3Al2", "space_group": "P4/mmm", "property": "electric field gradients and quadrupole couplings", "method": {"name": "r²SCAN", "program": "our DFT code", "known_error": "In our tests on 74 crystals, 83 quadrupole couplings of various elements lay typically 10% from the measured ones, and within 25% four times in five, though small ones can be far off."}, "notes": ["The gradients are for atoms at rest. Vzz is the tensor's principal value of largest size. A coupling is the size of eQVzz/h, for the isotope's tabulated quadrupole moment Q (Stone, IAEA, INDC(NDS)-0833, 2021). A site's number counts its element's sites in the structure's order."], "caution": "Some of these results are doubtful; see the notes after them.", "values": {"sites": {"Nb": {"Vzz_1e21_V_per_m2": -0.93, "asymmetry": 0.0, "isotope": "93Nb", "quadrupole_coupling_size_MHz": 7.17, "highest_NQR_line_MHz": 1.2}, "Pd1": {"Vzz_1e21_V_per_m2": 2.36, "asymmetry": 0.0, "isotope": "105Pd", "quadrupole_coupling_size_MHz": 37.7, "highest_NQR_line_MHz": 11.3}, "Pd2": {"Vzz_1e21_V_per_m2": 1.36, "asymmetry": 0.0, "isotope": "105Pd", "quadrupole_coupling_size_MHz": 21.7, "highest_NQR_line_MHz": 6.52}, "Al": {"Vzz_1e21_V_per_m2": -0.07, "asymmetry": 0.0, "Vzz_axis": "along c", "isotope": "27Al", "quadrupole_coupling_size_MHz": 0.263, "highest_NQR_line_MHz": 0.079}}}, "structure": {"cell": {"a": 2.931, "c": 10.347}, "sites": [["Nb", "1a", 0, 0, 0], ["Pd", "1d", 0.5, 0.5, 0.5], ["Pd", "2h", 0.5, 0.5, 0.1941], ["Al", "2g", 0, 0, 0.3429]], "relaxed_in": "r²SCAN", "starting_structure": "a calculated one from the Alexandria database"}, "ground_state": {"method": "r²SCAN", "program": "our DFT code", "energy_above_hull_meV_per_atom": 35, "magnetic_order": "none"}, "notes_on_the_results": {"notes": ["At Al, a coarser mesh of k-points changes the gradient by 15%.", "By Löwdin's projections, Al's p orbital along the axis of Vzz holds 0.81 electrons, and the two across it 0.75 each on average. These counts move charge from anions to cations, so they compare only between sites with like neighbours, and to about 0.03 electron. In our tests an imbalance of under 0.2 electron followed the gradient poorly.", "The gradient at Pd1 and Pd2 is what is left of large parts that cancel. In our repeats of gradients over 0.3 × 10²¹ V/m² that passed our other checks, our DFT code's and VASP's sizes differed by over a quarter at 3 of 36 sites of Pd and 12 of 55 of Pt.", "At Nb, Pd1 and Pd2, a coarser mesh of k-points may change the gradient by up to a quarter, or by 0.04 × 10²¹ V/m² where it is small."]}, "run_times": {"this_property": ["Our DFT code, r²SCAN single point with electric field gradients (6 atoms, 4,410 k-points): 8 s on 16 vCPUs (AMD EPYC).", "Our DFT code, r²SCAN single point with electric field gradients (6 atoms, 2,048 k-points): 15 s on 4 vCPUs (AMD EPYC).", "Our DFT code, r²SCAN single point (6 atoms, 972 k-points): 13 s on 4 vCPUs (AMD EPYC).", "Together these used 4.0 vCPU-minutes."]}}